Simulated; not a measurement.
{"step": "CH2C(O)O* → CH2* + CO2*", "face": "Ru(0001)", "about": "Part of a network of reactions for the thermal atomic layer deposition of Ru on itself. The slab was cut from the crystal at rev-vdW-DF2's lattice (a = 2.711, c = 4.276 Å), and is 6.4 Å thick, with its lowest 50% of atoms held. In rev-vdW-DF2's tests of this slab with Cl, CO and an adatom, a finer k-mesh than the energies' moved an energy of adsorption by up to 0.01 eV (0.5%), a wider cell (where the site was the same) by 0.01 eV (0.6%), and more held layers by 0.07 eV (3.3%), where the percentages are of those energies' mean size.", "method": "Plane-wave PAW DFT in our DFT code. rev-vdW-DF2 made the structures and vibrations, from starts that learned potentials proposed, and r²SCAN+rVV10, optB88-vdW and RPBE are single points on those structures. optB88-vdW is close kin to rev-vdW-DF2, so their agreement shows little, and RPBE has no dispersion, so it binds large fragments too weakly. A star marks what is adsorbed. Each fragment is alone in its cell on a clean face, where a film that grows is crowded and rough. Energies are electronic, with no zero-point energy unless they say so. The slab is Ru64, with its lowest 32 atoms held, in a cell of 1.02 nm² by 22.5 Å, with a dipole correction. Its k-mesh is 2×2 shifted for structures and 3×3 shifted for energies, which are extrapolated from a Gaussian smearing of 0.2 eV. Each energy had a search for lower electronic states. rev-vdW-DF2's also tested for a magnet, and the other methods have spin only where it found one. Wavenumbers are with the slab held still, so by the reduced mass the stretch of a bond to one of its atoms is too low, by up to about half where that atom is much the lighter. Reactants and products are each at their lowest found, and apart, from runs that aren't among those timed here. Atoms count as bonded within 1.22 times the sum of their covalent radii plus 0.1 Å, and hollows of different stacking aren't told apart.", "search": "The learned potential PET-MAD began 18 scans and 40 guesses with the bonds half made, and refined the lowest, which it also tried at 24 other places. Another learned potential climbed from 32 copies of the lowest tops. DFT tried 3 of the lowest paths, and a lower one may exist. Moves between sites and conformers are taken to be faster than the step. One calculator jumped between all these structures, which is the likely cause of any warning on its trajectory's energy.", "known_errors": ["Against 15 barriers of small molecules on Ru, Rh, Ir and NiAl, derived from measurements (three are those of functionals that match molecular beams, one of them RPBE), the mean absolute error was 0.41 eV (46% of the mean size) in rev-vdW-DF2, 0.50 (55%) in r²SCAN+rVV10, 0.35 (39%) in optB88-vdW and 0.16 (18%) in RPBE. On average rev-vdW-DF2 put the 7 from the gas 0.56 eV (77%) too low, the 5 splittings on the surface 0.29 eV (31%) too low and the 3 recombinations 0.28 eV (22%) too high. In rev-vdW-DF2, 29 differences between them of over 0.2 eV (0.87 on average) were 58% off, and 86% had the right sign. So rev-vdW-DF2 missed our pass mark (0.2 eV and 25%, with differences under 50% off and 85% right in sign). RPBE met it. Trends between faces are barely tested. No measured case had a halogen, a precursor or a large ligand, or was on Mo or a silicide.", "A random 162 steps were searched again on PET-MAD alone, about three times as hard and from another seed. In rev-vdW-DF2 its top was over 0.1 eV lower (about 14% of a typical barrier) in 24, and that much higher in 11. Only 10 of the lower ones were converged saddles that lead to the products, and those were at most 0.5 eV lower.", "As a test of the program alone, VASP made r²SCAN+rVV10 single points on the same structures for 1099 steps of smaller fragments without spin. Its barriers differed from our DFT code's by a mean 0.004 eV (0.6% of their mean size), and by at most 0.03."], "outcome": "The top is a saddle that was converged on DFT's forces, with a negative curvature along its mode. DFT relaxations from its two sides gave the structures before and after it. Those could stop at 0.05 eV/Å, so either may be a shelf and no true minimum.", "top_above_the_reactants_eV": {"rev-vdW-DF2": 1.12, "r²SCAN+rVV10": 1.24, "optB88-vdW": 1.19, "RPBE": 1.03, "range": "0.21 eV, 18% of their mean size (0.12 eV without RPBE)"}, "reaction_energy_eV": {"rev-vdW-DF2": 0.28, "r²SCAN+rVV10": 0.27, "optB88-vdW": 0.4, "RPBE": 0.34, "range": "0.13 eV, 40% of their mean size (0.13 eV without RPBE)", "signs": "agree"}, "rates": {"about": "By transition-state theory, at kT/h over the highest in free energy of the top and the two sides, with no tunnelling, diffusion or count of equivalent paths. Where two fragments meet, a constant is per site, and is to be multiplied by both coverages. The adsorbate's atoms vibrate harmonically on a rigid slab, with imaginary modes and those under 50 cm⁻¹ raised to that, which understates the entropy of what is loosely bound.", "°C": [200, 300, 400], "forward": {"rev-vdW-DF2_zero_point_change_to_the_top_eV": -0.14, "rev-vdW-DF2_prefactor_over_the_top_at_300_°C_per_s": "3.6e+13", "log10_rate_constant_per_s": {"rev-vdW-DF2": [3.0, 4.9, 6.3], "r²SCAN+rVV10": [1.7, 3.8, 5.4], "optB88-vdW": [2.2, 4.3, 5.8], "RPBE": [3.9, 5.7, 7.0], "range": [2.2, 1.9, 1.6], "range_without_RPBE": [1.3, 1.1, 0.9]}}, "backward": {"rev-vdW-DF2_zero_point_change_to_the_top_eV": 0.03, "rev-vdW-DF2_prefactor_over_the_top_at_300_°C_per_s": "1.4e+13", "log10_rate_constant_per_s": {"rev-vdW-DF2": [3.8, 5.5, 6.6], "r²SCAN+rVV10": [2.4, 4.3, 5.6], "optB88-vdW": [4.4, 5.9, 7.0], "RPBE": [5.4, 6.7, 7.7], "range": [3.0, 2.4, 2.1], "range_without_RPBE": [2.0, 1.6, 1.4]}}}, "in_rev-vdW-DF2": {"apart": {"CH2C(O)O*": "C to 1 Ru; O to 1 Ru (×2)", "CH2*": "C to 3 Ru; H to 1 Ru", "CO2*": "O to 1 Ru (×2); C to 3 Ru"}, "along_the_path": {"before": {"eV_against_the_top_on_the_structures_mesh": -0.41, "parting_C1–C4_Å": 1.52, "bonded": "C to 2 Ru; H to 1 Ru; O to 1 Ru"}, "top": {"eV_against_the_top_on_the_structures_mesh": 0.0, "parting_C1–C4_Å": 1.89, "bonded": "C to 3 Ru; H to 1 Ru; C to 1 Ru; O to 1 Ru"}, "after": {"eV_against_the_top_on_the_structures_mesh": -0.67, "parting_C1–C4_Å": 2.66, "bonded": "C to 3 Ru; H to 1 Ru; C to 2 Ru; O to 2 Ru"}}, "at_the_top": {"bonds_to_the_slab_Å": {"C1–Ru(s)": [2.12, 2.2, 2.3], "H2–Ru(s)": [1.97], "C4–Ru(s)": [2.34], "O6–Ru(s)": [2.09]}, "own_bonds_Å": {"C1–H2": 1.16, "C1–H3": 1.11, "C1–C4": 1.89, "C4–O5": 1.21, "C4–O6": 1.3}, "bader_charge_e": -0.88, "bader_charges_e": {"C1": -0.46, "H2": 0.04, "H3": 0.1, "C4": 1.58, "O5": -1.09, "O6": -1.05}, "work_function_eV": {"clean": 5.3, "with_it": 5.64}, "d_band_centre_of_the_bonded_atoms_when_clean_eV": -1.46, "largest_move_of_a_slab_atom_Å": 0.06, "wavenumbers_cm-1": "411i 88 104 137 232 275 390 438 500 517 661 797 909 1028 1320 1680 2413 2924", "structure_Å": "C1 0.00 0.00 1.57; H2 -0.98 -0.51 1.92; H3 0.18 0.79 2.33; C4 1.05 -1.42 2.24; O5 1.86 -1.09 3.07; O6 0.45 -2.56 2.04; Ru(s) -1.42 -0.61 0.01; Ru(s) 1.35 -0.62 0.06; Ru(s) -0.02 1.73 0.05; Ru(s) 0.00 -2.96 0.04"}}, "run_times": ["a search for a fragment's poses with the learned potential PET-MAD (70 atoms): 250 s on 16 vCPUs (AMD EPYC).", "a search for a step's saddles with the learned potential PET-MAD (70 atoms): 640 s on 16 vCPUs (AMD EPYC).", "rev-vdW-DF2 search for a saddle and its ends in our DFT code, with the learned potential PET-MAD choosing the steps, 2 runs (70 atoms): 371 to 381 s each on 16 vCPUs (AMD EPYC).", "rev-vdW-DF2 relaxation of a slab in our DFT code (64 atoms): 29 s on 16 vCPUs (AMD EPYC).", "rev-vdW-DF2 single point on a slab in our DFT code, with a search for lower electronic states, 3 runs (64 to 70 atoms): 16 to 310 s each on 16 vCPUs (AMD EPYC).", "r²SCAN+rVV10 single point on a slab in our DFT code, with a search for lower electronic states, 2 runs (64 to 70 atoms): 130 to 138 s each on 16 vCPUs (AMD EPYC).", "optB88-vdW single point on a slab in our DFT code, with a search for lower electronic states, 2 runs (64 to 70 atoms): 32 to 40 s each on 16 vCPUs (AMD EPYC).", "RPBE single point on a slab in our DFT code, with a search for lower electronic states, 2 runs (64 to 70 atoms): 24 to 39 s each on 16 vCPUs (AMD EPYC).", "searches for saddles and their ends with a learned potential, and not DFT (70 atoms): 13 s on one shared H100.", "rev-vdW-DF2 force constants of an adsorbate by finite differences in our DFT code (70 atoms): 432 s on 16 vCPUs (AMD EPYC)."]}